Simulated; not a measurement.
{"formula": "HfFeRhAl", "space_group": "F-43m", "property": "infrared spectrum", "method": {"name": "PBEsol+U (U = 3.5 eV on Fe), from the harmonic vibrations at Γ and the Born charges", "program": "dft", "known_error": "In our tests of r²SCAN on 200 measured infrared and Raman lines of 41 crystals, half of the frequencies were within 1.6% and nine in ten within 7%, soft ones worst, but no intensity was compared with a measurement; none of those tests was on a magnet or was in PBEsol+U."}, "notes": ["By symmetry, the optical modes are 3T2, seen in both Raman and infrared spectra.", "The magnetic order has less symmetry than the atoms, and the modes are averaged over its domains, so any splitting that it causes is left out.", "The lines are at their harmonic, transverse frequencies. Stability away from Γ wasn't calculated. Intensities are areas, averaged over directions and for a mole of the formula as it's written. A relative one has the largest as 100. Only the main shares of the kinetic energy are given.", "The values leave out spin–orbit coupling.", "The remaining notes are on the crystal's structure and ground state.", "r²SCAN puts the magnetic metals Cr, Fe and Co too low in energy beside many of their compounds, so one that has been made can seem unstable, most of all where that element is among its competing phases.", "r²SCAN can choose the wrong magnetic order, or give one to a crystal that really has none."], "caution": "Some of these results are doubtful; see the notes after them.", "structure": {"cell": {"a": 6.133}, "sites": [["Hf", "4a", 0, 0, 0], ["Fe", "4c", 0.25, 0.25, 0.25], ["Rh", "4d", 0.75, 0.75, 0.75], ["Al", "4b", 0.5, 0.5, 0.5]], "relaxed_in": "r²SCAN", "starting_structure": "a calculated one from the Open Quantum Materials Database"}, "values": {"infrared_active_lines": 3, "strongest_line_cm-1": null}, "ground_state": {"method": "r²SCAN", "program": "dft", "energy_above_hull_meV_per_atom": 60, "magnetic_order": "antiferromagnetic"}, "notes_on_the_results": {"notes": ["Those differ slightly, which adds to the error of any difference between the runs, and can by itself fail a check.", "In r²SCAN the gap is under 0.3 eV, so the crystal was relaxed again in PBEsol+U, with a U of 3.5 eV on Fe. These results are for that crystal, and the structure that is given is the one from which it began. The new cell is 0.9% larger, and its gap on the k-mesh is 0.10 eV. In PBEsol+U the gap is only 0.06 eV, under our limit of 0.1 eV, below which the response to a field may not be converged. So the spectrum's numbers are only as calculated, and none but the number of lines counts as a value.", "The second strongest line, at 282 cm⁻¹, is 91% as strong as the strongest, so a small error could make them change places.", "The Born charges, as means over directions and each element's atoms, are 5.25 for Hf, −3.53 for Fe, −4.44 for Rh and 2.73 for Al. A flat surface's strongest phonon polariton, at which the permittivity is −1, lies at 295 cm⁻¹, and most of its motion is that of lines of higher frequency than the one at 189 cm⁻¹.", "The highest longitudinal wave lies at 295 cm⁻¹.", "The remaining notes are on the crystal's structure and ground state.", "Calculated moments can open a gap as narrow as this crystal's in one that is really a metal, as r²SCAN's do in TaSe₂, though a real gap may also be wider."]}, "run_times": {"this_property": ["r²SCAN+U single point, 8 runs (8 atoms, spin-polarised): from 7 s to 34 s (both of those: 108 k-points) on 4 vCPUs (Intel Xeon), summing to 2.1 min.", "r²SCAN+U single point (8 atoms, 864 k-points, spin-polarised): 8 s on 16 vCPUs (AMD EPYC).", "r²SCAN+U search for the lowest filling of the orbitals, 2 runs (8 atoms, 25 k-points, spin-polarised, light settings): 8 to 87 s each on 4 vCPUs (Intel Xeon).", "r²SCAN+U single point (8 atoms, 108 k-points, spin-polarised): 65 s on 4 vCPUs (Intel Xeon).", "r²SCAN+U relaxation (8 atoms, 196 k-points, spin-polarised, 5 steps): 21 s on 16 vCPUs (Intel Xeon).", "PBEsol+U single point, 9 runs (8 atoms, spin-polarised): from 6 s (49 k-points, light settings) to 33 s (108 k-points) on 4 vCPUs (Intel Xeon), summing to 2.1 min.", "PBEsol+U search for the lowest filling of the orbitals, 2 runs (8 atoms, 25 k-points, spin-polarised, light settings): 8 to 10 s each on 4 vCPUs (Intel Xeon).", "PBEsol+U single point, 4 runs (8 atoms, spin-polarised): from 22 s (49 k-points, light settings) to 76 s (108 k-points) on 4 vCPUs (Intel Xeon), summing to 2.5 min.", "PBEsol+U relaxation (8 atoms, 196 k-points, spin-polarised, 4 steps): 14 s on 4 vCPUs (Intel Xeon).", "PBEsol+U single point with band energies, 2 runs (8 atoms, 392 k-points, spin-polarised): 15 s (bands at 11 k-points) and 33 s (bands at 99 k-points) on 4 vCPUs (Intel Xeon).", "PBEsol+U DFPT Γ-point phonons, permittivity and Born charges with their ground state (8 atoms, 392 k-points, further k-points of its own for the field's response, spin-polarised): 2.7 min on 16 vCPUs (Intel Xeon).", "Together these used 94 vCPU-minutes."]}}